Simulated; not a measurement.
{"formula": "Ba5Ga2Bi", "space_group": "I4/mcm", "property": "electric field gradients and quadrupole couplings", "method": {"name": "r²SCAN", "program": "dft", "known_error": "In our tests on 74 crystals, none a known magnet or with a U, 83 quadrupole couplings lay typically 10% from the measured ones, but small ones can be far off, and in four salts with nearly degenerate d orbitals Fe's Mössbauer splittings were mostly 1.6 to 3 times too large."}, "notes": ["The gradients are for atoms at rest. Vzz is the tensor's principal value of largest size. A coupling is the size of eQVzz/h, for the isotope's tabulated quadrupole moment Q (Stone, IAEA, INDC(NDS)-0833, 2021, and for Bi arXiv:2503.19488). A site's number counts its element's sites in the structure's order. The gradients are calculated with harder PAW data than usual, which can change the gradients at elements other than Bi by about a tenth.", "Spin–orbit coupling is left out, which can move the gradients at and beside Bi. In our tests it moved some heavy elements' by next to nothing, and Bi's in Bi₂Se₃ by over half.", "The gradients are those of the magnetic state, whose order, uneven filling of the orbitals or slight distortion can give a site a gradient or an asymmetry that the structure's symmetry forbids. Where it makes a site's atoms differ, the largest is given. An NQR line leaves out the hyperfine field of that order, which would split it."], "caution": "Some of these results are doubtful; see the notes after them.", "values": {"sites": {"Ba1": {"Vzz_1e21_V_per_m2": 7.92, "asymmetry": 0.0, "isotope": "137Ba", "quadrupole_coupling_size_MHz": 45.2, "highest_NQR_line_MHz": 22.6}, "Ba2": {"Vzz_1e21_V_per_m2": -3.77, "asymmetry": 0.42, "isotope": "137Ba", "quadrupole_coupling_size_MHz": 21.5, "highest_NQR_line_MHz": 11.1}, "Ga": {"Vzz_1e21_V_per_m2": -3.28, "asymmetry": 0.89, "isotope": "69Ga", "quadrupole_coupling_size_MHz": 13.6, "highest_NQR_line_MHz": 7.62}, "Bi": {"Vzz_1e21_V_per_m2": 13.1, "asymmetry": 0.0, "Vzz_axis": "along c", "isotope": "209Bi", "quadrupole_coupling_size_MHz": 134, "highest_NQR_line_MHz": 22.3}}}, "structure": {"cell": {"a": 9, "c": 16.402}, "sites": [["Ba", "4c", 0, 0, 0], ["Ba", "16l", 0.1771, 0.6771, 0.1419], ["Ga", "8h", 0.3983, 0.8983, 0], ["Bi", "4a", 0, 0, 0.25]], "relaxed_in": "r²SCAN", "starting_structure": "a calculated one from the Alexandria database"}, "ground_state": {"method": "r²SCAN", "program": "dft", "energy_above_hull_meV_per_atom": 0, "magnetic_order": "ferromagnetic", "kind_of_order_is_decided_in_this_method": false}, "notes_on_the_results": {"notes": ["By Löwdin's projections, Bi's p orbital along the axis of Vzz holds 1.28 electrons, and the two across it 1.32 each on average. These counts move charge from anions to cations, so they compare only between sites with like neighbours, and to about 0.03 electron. In our tests an imbalance of under 0.2 electron followed the gradient poorly.", "At Ba1, Ba2 and Ga, a coarser mesh of k-points may change the gradient by up to a quarter, or by 0.04 × 10²¹ V/m² where it is small.", "Where the asymmetry is near 1, Vzz's sign and axis say little.", "The remaining notes are on the crystal's structure and ground state.", "The magnetic order is undecided, since the lowest states are too close to rank with confidence. DFT often gives a metal weak moments that the real one lacks, so this one's may not be real."]}, "run_times": {"this_property": ["r²SCAN single point with electric field gradients, 2 runs (16 atoms, spin-polarised, 800 eV cutoff): 2.2 min (147 k-points) and 4.8 min (288 k-points) on 16 vCPUs (AMD EPYC).", "r²SCAN single point (16 atoms, 147 k-points, spin-polarised): 34 s on 16 vCPUs (AMD EPYC).", "Together these used 2.0 vCPU-hours."]}}